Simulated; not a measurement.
{"title": "Later ligand exchange, on amorphous InGaZnO₄ with 6.9 OH per nm²: first HfCl₄ binds at O–H and loses Cl as HCl; and in this step the grafted group loses Cl as HCl to another O–H", "sort": "later ligand exchange", "process": "Steps of this sort occur in a precursor's half-cycle of atomic layer deposition. These molecules and this surface are one of many combinations that were calculated for comparison, and need not be a working process.", "equation": "O–H* + O–HfCl₃* → (O)₂HfCl₂* + HCl", "notation": "A star marks what is bound to the surface. The atoms before a grafted atom count the surface's hydrogens that its ligands have taken, and it may be bonded to more.", "surface": "amorphous InGaZnO₄ with 6.9 OH per nm², carrying the product of O–H* + HfCl₄ → O–HfCl₃* + HCl. Its Hf atom is bonded to one O and one OH of the face's own", "molecules": ["HfCl₄, hafnium tetrachloride", "HCl, hydrogen chloride"], "series": [{"series": "on several surfaces: first HfCl₄ binds at X–H and loses Cl as HCl; and in this step the grafted group loses Cl as HCl to another X–H", "what_changes": "the surface", "here": "amorphous InGaZnO₄ with 6.9 OH per nm²"}, {"series": "on amorphous InGaZnO₄ with 6.9 OH per nm²: first MCl₄ binds at O–H and loses Cl as HCl; and in this step the grafted group loses Cl as HCl to another O–H", "what_changes": "the central atom M", "here": "Hf"}, {"series": "on amorphous InGaZnO₄ with 6.9 OH per nm²: first HfL₄ binds at O–H and loses L as HL; and in this step the grafted group loses L as HL to another O–H", "what_changes": "the ligand L", "here": "Cl"}, {"series": "on amorphous InGaZnO₄ with 6.9 OH per nm²: HfCl₄ loses one Cl after another, the first as it arrives from the gas", "what_changes": "the number of ligands already lost", "here": 1}], "method": {"slab": "The slab was cut from a glass that the learned potential PET-MAD-S 1.6 quenched from the melt, and that r²SCAN+rVV10 relaxed to zero stress. Its lower part is held, and carries three split water molecules. That potential placed the water, and annealed the slab, and r²SCAN+rVV10 then chose among several forms. This is one patch of 1.2 nm² of one glass, whose sites differ from each other and from other patches'. For this record DFT relaxed all but the 49 held atoms of the slab's 108 (Ga₁₂HfIn₁₂Zn₁₂H₁₃O₅₅Cl₃), in a periodic cell of 10.83 by 10.76 Å at 88° (1.16 nm²) that is 27.5 Å high.", "dft": "Plane-wave PAW DFT in our DFT code, with a cutoff of 540 eV (around which the plane waves fade out), the Γ point alone, Gaussian smearing of 0.01 eV and a dipole correction. Each gas is one molecule in a box, at the same cutoff. Structures were converged on r²SCAN+rVV10's own forces, to 0.03 eV/Å unless a doubt says otherwise, by our optimiser, in which a learned potential only chooses the next point. Each energy is then a single point with a search for lower electronic states, magnetic ones included. The values in HSE06-D3(BJ), rev-vdW-DF2, RPBE and ωB97M-V are such single points on r²SCAN+rVV10's structures, and not those methods' own minima or saddles. RPBE has no dispersion term, so can put a state that dispersion binds, as it does a large adsorbed molecule, far too high.", "search": "Paths were searched with the potential PET-MAD (PET-MAD-S 1.6, learned from r²SCAN without spin), with D3(BJ) added. From 24 choices of reacting atoms it relaxed 268 poses with the bonds half made, tried to climb from 46 of them to saddles, and drove the bonds from 20 other starts, and found 9 paths, repeats included. The choices were of these sorts: at an OH bonded to one Hf and one In, with that group's own hydrogen; at an OH bonded to two Zn, with that group's own hydrogen; at an OH bonded to one Ga and one In, with that group's own hydrogen; at an OH bonded to one Ga and one In, with the proton of a neighbour, an OH bonded to one Ga and one In; at an OH bonded to one Hf and one In, with the proton of a neighbour, an OH bonded to one Ga and one In; at an O atom bonded to two In and one Zn, with the proton of a neighbour, an OH bonded to one Ga and one In. A second learned potential made 190 further searches for saddles. The path that is given began as the second potential's proposal. 4 of the lowest paths were then tried in DFT. The record gives one that runs downhill from the gas if there is one, and otherwise the lowest, preferring those without side reactions. A lower path, or another reaction altogether, may exist.", "zero_point_terms": "They are harmonic, from the vibrations of 14 atoms at and around the reacting bonds, with all the others held. Each is for r²SCAN+rVV10's own states, and needn't suit a method whose value is between others.", "warnings": "The optimiser's points go through the program's interface for dynamics, which can warn of a trajectory's energy whenever the search jumps to an unrelated structure. A real change of electronic state at a given structure shows against its single point, and is then listed as a doubt."}, "known_errors": ["This sort of step missed our check against measurements. Against 4 measured apparent activation energies, of silanes with silica's OH and of water with Al–CH₃, with zero-point terms added, r²SCAN+rVV10 was off by 0.27 eV on average (31% of their mean size), and too low in 2. On the same structures the error was 0.26 eV (30%) in HSE06-D3(BJ), 0.28 eV (33%) in rev-vdW-DF2, 0.48 eV (56%) in RPBE. Of 5 differences over 0.3 eV between those cases, r²SCAN+rVV10 had the right sign in 3, and was off by 0.45 eV (55%) on average. One reference was measured in supercritical CO₂, and one is our slope through two measured rates. No barrier of a metal precursor, or on a nitride, was checked. As a rough test of energies, one molecule's ligand exchanges in r²SCAN+rVV10 released this share of a whole cycle's measured heat, which includes the film's condensation: 72% for Al₂O₃.", "In 97 random steps of this kind, searched with one potential, a second search with twice the tries found a path more than 0.1 eV lower, or one with no barrier, in 16, where barriers averaged 0.9 eV. Three slower ones hadn't ended, and neither search can find a mechanism that wasn't among its routes.", "On our structures, mostly of non-metals, VASP's single points repeated 133 of r²SCAN+rVV10's barriers to 0.008 eV on average (1% of their mean size), and 159 reaction energies to 0.012 eV (1%). A finer k-mesh moved such values by under 0.01 eV on average (under 1%), and by 0.17 eV at most.", "Energies are electronic ones, extrapolated to no smearing, with no zero-point, thermal or entropy terms and no spin–orbit coupling. They hold for this slab and coverage, and the slab's size wasn't varied for this case."], "doubts": ["Some of these results are doubtful; see the notes after them."], "reacting_bonds": {"site_and_mechanism": "at an OH bonded to one Hf and one In, with that group's own hydrogen", "bonds_to_form": ["H95–Cl107"], "bonds_to_break": ["O100–H95"], "bonds_free_to_break_or_stay": ["In63–Cl107", "Hf105–Cl107"]}, "outcome": "No saddle was found. The atoms were dragged into the product's bonding, and fell out of it when they were let go. So as far as it was followed, the step needs only the rise to the products apart. The rest of the way to the gas wasn't calculated.", "values": [{"quantity": "rise with no saddle", "definition": "The energy of the products apart less that of the surface before the step. r²SCAN+rVV10 found no saddle on the way. The other methods didn't test for one.", "eV": {"r²SCAN+rVV10": 1.57, "HSE06-D3(BJ)": 1.56, "rev-vdW-DF2": 1.39, "RPBE": 1.05, "ωB97M-V": 1.5}, "agreement": "The slab's 4 methods with dispersion span 0.18 eV, or 11% of r²SCAN+rVV10's value.", "zero_point_term_to_add_eV": {"r²SCAN+rVV10": -0.15}}, {"quantity": "reaction energy", "definition": "The energy of the products apart less that of the surface before the step. It's negative where the step releases energy. The surface after was relaxed from this path's end, and may not be in its lowest form.", "eV": {"r²SCAN+rVV10": 1.57, "HSE06-D3(BJ)": 1.56, "rev-vdW-DF2": 1.39, "RPBE": 1.05, "ωB97M-V": 1.5}, "agreement": "The slab's 4 methods with dispersion agree on the sign, and span 0.18 eV, or 11% of r²SCAN+rVV10's value. RPBE, without dispersion, has the same sign as r²SCAN+rVV10.", "zero_point_term_to_add_eV": {"r²SCAN+rVV10": -0.15}}, {"quantity": "reaction energy to the lowest product found", "definition": "The same equation's energy, to the lowest product of a separate search over sites and conformers, which a learned potential proposed and DFT relaxed. No path to that product was calculated. This case's series take this value. Its route or site, before it relaxed: at an OH bonded to one Hf and one In, with the proton of a neighbour, an OH bonded to one Ga and one In. In it O82 is bonded to H95, Ga84 and In63; H95 is bonded to O82; O100 is bonded to Hf105 and In63; Hf105 is bonded to O100, O94, Cl108 and Cl107.", "eV": {"r²SCAN+rVV10": 1.52, "HSE06-D3(BJ)": 1.46, "rev-vdW-DF2": 1.25, "RPBE": 0.56, "ωB97M-V": 1.46}, "agreement": "The slab's 4 methods with dispersion agree on the sign, and span 0.27 eV, or 18% of r²SCAN+rVV10's value. RPBE, without dispersion, has the same sign as r²SCAN+rVV10."}], "states": {"about": "All of these are r²SCAN+rVV10's, unless a key names another method. An atom's number is its place in the cell, and a bonded neighbour is any atom within about 1.3 times the sum of the covalent radii, which at a saddle can be a mere contact. Energies count from the surface before the step, with any arriving gas far away. Stiff vibrations are the harmonic ones above 1300 cm⁻¹, of the atoms around the reacting bonds alone. A slab's gap and edges are those of the whole thin slab at its k-points, surface states and underside included, so they aren't the material's own. Where a molecule has no bound empty level, its LUMO is a state of its box. The dipole is the whole cell's, and is positive where its positive end is on top.", "in_order": [{"state": "the surface before the step", "is": "a minimum", "energy_eV": 0.0, "lengths_Å": {"H95–Cl107": 3.72, "O100–H95": 1.0, "In63–Cl107": 2.64, "Hf105–Cl107": 2.58}, "stiff_vibrations_per_cm": [3028, 3794, 3814], "bonded_neighbours_Å": {"In63": "O68 2.06, O82 2.13, O76 2.16, O100 2.19, O72 2.28, Cl107 2.64", "H95": "O100 1.00", "O100": "H95 1.00, Hf105 2.05, In63 2.19", "Hf105": "O94 1.92, O100 2.05, Cl108 2.32, Cl106 2.43, Cl107 2.58", "Cl107": "Hf105 2.58, In63 2.64"}, "bader_charges_e": {"In63": 1.97, "H95": 0.63, "O100": -1.31, "Hf105": 2.53, "Cl107": -0.69}, "gap_eV": {"r²SCAN+rVV10": 2.23, "HSE06-D3(BJ)": 3.36}, "band_edges_from_the_vacuum_eV": {"r²SCAN+rVV10": {"highest_filled": -7.48, "lowest_empty": -5.26}, "HSE06-D3(BJ)": {"highest_filled": -8.32, "lowest_empty": -4.97}}, "dipole_e_Å": -1.21}, {"state": "the path's start", "is": "a minimum", "energy_eV": 0.22, "lengths_Å": {"H95–Cl107": 2.4, "O100–H95": 0.97, "In63–Cl107": 2.51, "Hf105–Cl107": 4.66}, "other_bonds_since_the_reactants": "Ga70–Cl108 and O74–Hf105 formed"}, {"state": "the path's end", "is": "no minimum, but the point to which the atoms were dragged", "energy_eV": 1.32, "lengths_Å": {"H95–Cl107": 1.29, "O100–H95": 2.69, "In63–Cl107": 4.63, "Hf105–Cl107": 4.55}, "other_bonds_since_the_reactants": "Ga70–Cl108 and O74–Hf105 formed"}, {"state": "the surface after the step", "is": "a minimum", "stiff_vibrations_per_cm": [3803, 3834], "bonded_neighbours_Å": {"In63": "O100 2.03, O68 2.08, O82 2.13, O76 2.15, O72 2.20", "O100": "Hf105 1.88, In63 2.03", "Hf105": "O100 1.88, O94 1.94, O74 2.36, Cl106 2.36, Cl108 2.54"}, "bader_charges_e": {"In63": 1.98, "O100": -1.24, "Hf105": 2.53}, "gap_eV": {"r²SCAN+rVV10": 2.24, "HSE06-D3(BJ)": 3.32}, "band_edges_from_the_vacuum_eV": {"r²SCAN+rVV10": {"highest_filled": -7.58, "lowest_empty": -5.34}, "HSE06-D3(BJ)": {"highest_filled": -8.38, "lowest_empty": -5.06}}, "dipole_e_Å": -1.24, "other_bonds_since_the_reactants": "Ga70–Cl108 and O74–Hf105 formed"}, {"state": "the leaving gas", "is": "a molecule of HCl", "lengths_Å": {"H95–Cl107": 1.28}, "stiff_vibrations_per_cm": [2970], "bonded_neighbours_Å": {"H95": "Cl107 1.28", "Cl107": "H95 1.28"}, "bader_charges_e": {"H95": 0.29, "Cl107": -0.29}, "homo_lumo_gap_eV": {"r²SCAN+rVV10": 7.77, "HSE06-D3(BJ)": 8.29}}]}, "structures": {"about": "Positions in Å of the reacting groups and the atoms that hold them, with the vacuum along +z. The slab is periodic in its plane, so two bonded atoms may be printed a cell apart. The minima and saddles are r²SCAN+rVV10's.", "the path's start": "In63 1.76 2.73 16.38; O68 1.21 1.33 14.98; O72 0.98 4.09 14.60; O74 -1.47 2.04 15.74; O76 3.76 3.64 16.30; O82 1.06 4.57 17.18; O94 -1.50 -0.42 17.16; H95 0.98 1.49 18.54; O100 0.35 2.00 18.00; Hf105 -1.53 1.38 17.83; Cl106 -1.86 0.97 20.13; Cl107 3.09 0.96 17.55; Cl108 -3.27 3.16 17.82", "the surface after the step": "In63 1.71 2.87 16.20; O68 1.57 1.37 14.75; O72 0.99 4.13 14.55; O74 -1.21 2.04 15.60; O76 3.81 3.31 16.34; O82 1.17 4.71 17.10; O94 -1.27 -0.38 17.21; O100 0.88 1.81 17.71; Hf105 -0.96 1.42 17.86; Cl106 -1.24 1.19 20.19; Cl108 -2.73 3.24 17.78"}, "notes_on_the_results": {"doubts": ["The path starts where Hf105–Cl107 parted already. No path up to there was converged, so a higher saddle may come first."]}, "run_times": ["search for the lowest product with the learned potential PET-MAD and D3(BJ), 2 runs (108 to 110 atoms): 314 to 791 s each on 16 vCPUs (AMD EPYC).", "first guesses at the step's saddles with the learned potential PET-MAD and D3(BJ), 2 runs (108 to 110 atoms): 506 to 526 s each on 16 vCPUs (AMD EPYC).", "relaxations with a learned potential, and not DFT, 2 runs (106 to 108 atoms): 25 to 40 s each on one shared H100.", "checks of the proposed structures with the learned potential PET-MAD and D3(BJ), 3 runs (108 to 110 atoms): 36 to 97 s each on 8 vCPUs (AMD EPYC, Intel Xeon).", "r²SCAN+rVV10 relaxation in our DFT code, with the learned potential PET-MAD choosing the steps, 11 runs (105 to 108 atoms): 44 to 113 s each on 16 vCPUs (AMD EPYC, Intel Xeon).", "r²SCAN+rVV10 single point in our DFT code, with a search for lower electronic states, 15 runs (105 to 108 atoms): 70 to 248 s each on 16 vCPUs (AMD EPYC, Intel Xeon).", "r²SCAN+rVV10 relaxation of a molecule in our DFT code, with the learned potential PET-MAD choosing the steps, 2 runs (2 to 5 atoms): 17 to 23 s each on 8 vCPUs (AMD EPYC, Intel Xeon).", "r²SCAN+rVV10 single point of a molecule in our DFT code, with a search for lower electronic states, 2 runs (2 to 5 atoms): 23 to 31 s each on 8 vCPUs (AMD EPYC, Intel Xeon).", "search for the step's paths with the learned potential PET-MAD and D3(BJ) (108 atoms): 6,365 s on 16 vCPUs (AMD EPYC).", "searches for saddles and their ends with a learned potential, and not DFT, 3 runs (108 atoms): 54 to 636 s each on one shared H100.", "turning groups about their bonds, with no energies: 2 s on 4 vCPUs (Intel Xeon).", "r²SCAN+rVV10 search for saddles and their ends in our DFT code, with the learned potential PET-MAD choosing the steps (108 atoms): 2,226 s on 16 vCPUs (AMD EPYC).", "rev-vdW-DF2 single point in our DFT code, with a search for lower electronic states, 3 runs (106 to 108 atoms): 45 to 81 s each on 16 vCPUs (AMD EPYC, Intel Xeon).", "RPBE single point in our DFT code, with a search for lower electronic states, 3 runs (106 to 108 atoms): 37 to 54 s each on 16 vCPUs (AMD EPYC, Intel Xeon).", "HSE06-D3(BJ) single point in our DFT code, with a search for lower electronic states, 3 runs (106 to 108 atoms): 218 to 457 s each on 16 vCPUs (AMD EPYC, Intel Xeon).", "ωB97M-V single point in our DFT code, with a search for lower electronic states, 3 runs (106 to 108 atoms): 589 to 1,809 s each on 16 vCPUs (AMD EPYC, Intel Xeon).", "rev-vdW-DF2 single point of a molecule in our DFT code, with a search for lower electronic states (2 atoms): 28 s on 8 vCPUs (Intel Xeon).", "RPBE single point of a molecule in our DFT code, with a search for lower electronic states (2 atoms): 16 s on 8 vCPUs (Intel Xeon).", "HSE06-D3(BJ) single point of a molecule in our DFT code, with a search for lower electronic states (2 atoms): 27 s on 8 vCPUs (Intel Xeon).", "ωB97M-V single point of a molecule in our DFT code, with a search for lower electronic states (2 atoms): 74 s on 8 vCPUs (Intel Xeon).", "r²SCAN+rVV10 force constants by finite differences in our DFT code, 2 runs (106 to 108 atoms): 820 to 850 s each on 16 vCPUs (Intel Xeon).", "r²SCAN+rVV10 force constants by finite differences in our DFT code (2 atoms): 59 s on 8 vCPUs (Intel Xeon)."]}